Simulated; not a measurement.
{"formula": "TiTaTe4", "space_group": "C2/m", "property": "magnetic ground state among collinear orders", "method": {"name": "r²SCAN+rVV10", "program": "dft", "known_error": "On metals with no moment on V to Ni or in an f shell in our tests, it told rightly whether a magnet has a net moment or is an antiferromagnet in 4 of 7, gave moments to 7 of 18 that have no magnetic order, and made weak magnets' moments several times too large. Its competing phases and elements may have used any of our builds. Put on one zero, their energies agreed within 0.13 meV per atom in nine of ten, but about one magnetic run in fifty ended in another state."}, "notes": ["The values leave out spin–orbit coupling."], "structure": {"cell": {"a": 15.029, "b": 3.744, "c": 6.489, "beta": 115.63}, "sites": [["Ti", "2a", 0, 0, 0], ["Ta", "2d", 0, 0.5, 0.5], ["Te", "4i", 0.1294, 0, 0.4601], ["Te", "4i", 0.3718, 0, 0.0361]], "relaxed_in": "r²SCAN+rVV10", "starting_structure": "a calculated one from the Open Quantum Materials Database"}, "values": {"magnetic_order": "none", "kind_of_order_is_decided_in_this_method": true, "net_moment_μB_per_formula_unit": 0.0}, "ground_state": {"method": "r²SCAN+rVV10", "program": "dft", "energy_above_hull_meV_per_atom": 18}, "notes_on_the_results": {"notes": ["No lower state came from starting with parallel or opposed spins. The first, coarse run had moments, which died in the relaxation."]}}